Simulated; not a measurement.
{"series": "on hydroxylated monoclinic HfO₂(001), with 7.6 bridging OH per nm²: WF₆ loses one F after another, the first as it arrives from the gas", "what_changes": "the number of ligands already lost", "about": "These values are gathered from the members' own records, and the series may have further members that aren't given here. A pair of members is compared in the methods that have both. The methods disagree on it if two put it in opposite orders, each by more than any stated margin, and it's otherwise too close to tell if one is within that margin. Signs are counted likewise. A percentage is null where the mean size is within the margin. Agreement between methods doesn't show that they're right.", "quantities": [{"quantity": "the barrier from the lowest earlier minimum on the surface to the saddle, in eV"}, {"quantity": "the largest rise on the whole way from the reactants to the products, any desorption included, in eV", "methods_and_checks": ["Plane-wave PAW DFT on slabs in VASP 6.6.1, with no zero-point terms. A learned potential proposed the structures, r²SCAN+rVV10 converged them, and any other method is a single point on those. This sort of step missed our check against measurements. Against 4 measured apparent activation energies, of silanes with silica's OH and of water with Al–CH₃, with zero-point terms added, r²SCAN+rVV10 was off by 0.27 eV on average (31% of their mean size), and too low in 2. On the same structures the error was 0.26 eV (30%) in HSE06-D3(BJ), 0.28 eV (33%) in rev-vdW-DF2, 0.48 eV (56%) in RPBE. Of 5 differences over 0.3 eV between those cases, r²SCAN+rVV10 had the right sign in 3, and was off by 0.45 eV (55%) on average. One reference was measured in supercritical CO₂, and one is our slope through two measured rates. No barrier of a metal precursor, or on a nitride, was checked. As a rough test of energies, one molecule's ligand exchanges in r²SCAN+rVV10 released this share of a whole cycle's measured heat, which includes the film's condensation: 72% for Al₂O₃. These checks, and any counts of repeated searches, are from calculations in our DFT code, another code. On our DFT code's structures for 81 cases, VASP's barriers and energies differed from that code's by a mean 0.016 eV in r²SCAN+rVV10 (1.4% of their mean size), by 0.009 eV or less in HSE06-D3(BJ) and RPBE (under 1%), and by 0.031 eV in rev-vdW-DF2 (3%). In the 38 quickest of 64 cases that were repeated whole, r²SCAN+rVV10's values differed by a median 0.013 eV (1%). But three of those searches ended with another path or site, and had values up to fourfold, or 1.5 eV, apart. RPBE has no dispersion term, so can put a state that dispersion binds, as it does a large adsorbed molecule, far too high. The methods' agreement is therefore also counted without it."]}, {"quantity": "the reaction energy, in eV", "methods_and_checks": ["Plane-wave PAW DFT on slabs in VASP 6.6.1, with no zero-point terms. A learned potential proposed the structures, r²SCAN+rVV10 converged them, and any other method is a single point on those. This sort of step missed our check against measurements. Against 4 measured apparent activation energies, of silanes with silica's OH and of water with Al–CH₃, with zero-point terms added, r²SCAN+rVV10 was off by 0.27 eV on average (31% of their mean size), and too low in 2. On the same structures the error was 0.26 eV (30%) in HSE06-D3(BJ), 0.28 eV (33%) in rev-vdW-DF2, 0.48 eV (56%) in RPBE. Of 5 differences over 0.3 eV between those cases, r²SCAN+rVV10 had the right sign in 3, and was off by 0.45 eV (55%) on average. One reference was measured in supercritical CO₂, and one is our slope through two measured rates. No barrier of a metal precursor, or on a nitride, was checked. As a rough test of energies, one molecule's ligand exchanges in r²SCAN+rVV10 released this share of a whole cycle's measured heat, which includes the film's condensation: 72% for Al₂O₃. These checks, and any counts of repeated searches, are from calculations in our DFT code, another code. On our DFT code's structures for 81 cases, VASP's barriers and energies differed from that code's by a mean 0.016 eV in r²SCAN+rVV10 (1.4% of their mean size), by 0.009 eV or less in HSE06-D3(BJ) and RPBE (under 1%), and by 0.031 eV in rev-vdW-DF2 (3%). In the 38 quickest of 64 cases that were repeated whole, r²SCAN+rVV10's values differed by a median 0.013 eV (1%). But three of those searches ended with another path or site, and had values up to fourfold, or 1.5 eV, apart. RPBE has no dispersion term, so can put a state that dispersion binds, as it does a large adsorbed molecule, far too high. The methods' agreement is therefore also counted without it."], "agreement": {"margin": 0.03, "all methods but RPBE": {"on_each_pair's_order": {"agree": 1, "disagree": 0}}, "all methods": {"on_each_pair's_order": {"agree": 1, "disagree": 0}}, "HSE06-D3(BJ) against r²SCAN+rVV10": {"on_each_pair's_order": {"agree": 1, "disagree": 0}, "mean_difference": -0.135, "mean_absolute_difference_as_percent_of_the_mean_size": 12.3}, "rev-vdW-DF2 against r²SCAN+rVV10": {"on_each_pair's_order": {"agree": 1, "disagree": 0}, "mean_difference": 0.07, "mean_absolute_difference_as_percent_of_the_mean_size": 20.9}, "RPBE against r²SCAN+rVV10": {"on_each_pair's_order": {"agree": 1, "disagree": 0}, "mean_difference": 0.44, "mean_absolute_difference_as_percent_of_the_mean_size": 89.1}}}]}